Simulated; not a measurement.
{"formula": "Cs2HgB9Se9", "space_group": "P-1", "property": "band gap", "method": {"name": "HSE06, without phonons or spin–orbit coupling, but for the values that name the coupling", "program": "dft", "known_error": "In our tests on 150 semiconductors to which it gave 1 to 4 eV, HSE06 missed the measured gap by 0.3 eV on average, and was up to about 1 eV too narrow in ionic ones."}, "notes": ["The change that spin–orbit coupling makes to the gap is from HSE06 made self-consistent with it.", "Coordinates of k are in the reciprocal axes of the conventional cell."], "caution": "The crystal's structure or ground state is in some doubt; see the notes after the results.", "values": {"band_gap_eV": 2.86, "gap_type": "indirect, but nearly direct", "valence_top_at": "zone-boundary point k = (0.5, 0, 0)", "conduction_bottom_at": "Γ", "least_direct_gap_eV": 2.88, "least_direct_gap_at": "Γ", "band_gap_with_spin_orbit_eV": 2.86, "least_direct_gap_with_spin_orbit_eV": 2.88}, "structure": {"cell": {"a": 10.106, "b": 10.971, "c": 11.26, "alpha": 101.94, "beta": 90.06, "gamma": 116.28}, "sites": [["Cs", "2i", 0.1824, 0.3475, 0.0186], ["Cs", "2i", 0.2074, 0.8319, 0.496], ["Hg", "2i", 0.3251, 0.3132, 0.5841], ["B", "2i", 0.255, 0.0906, 0.2813], ["B", "2i", 0.2561, 0.5838, 0.7906], ["B", "2i", 0.3406, 0.8773, 0.9134], ["B", "2i", 0.3405, 0.0069, 0.0387], ["B", "2i", 0.3835, 0.8738, 0.0655], ["B", "2i", 0.4214, 0.0562, 0.9046], ["B", "2i", 0.4378, 0.7285, 0.2372], ["B", "2i", 0.4874, 0.0475, 0.1494], ["B", "2i", 0.4875, 0.8397, 0.9491], ["Se", "2i", 0.1357, 0.128, 0.4032], ["Se", "2i", 0.1383, 0.3959, 0.6962], ["Se", "2i", 0.1666, 0.0247, 0.1104], ["Se", "2i", 0.1682, 0.7143, 0.8069], ["Se", "2i", 0.2656, 0.7257, 0.1543], ["Se", "2i", 0.3598, 0.1431, 0.7889], ["Se", "2i", 0.4011, 0.6034, 0.345], ["Se", "2i", 0.4506, 0.1064, 0.3216], ["Se", "2i", 0.4502, 0.6434, 0.8763]], "relaxed_in": "r²SCAN", "starting_structure": "a measured one from the Crystallography Open Database"}, "ground_state": {"method": "r²SCAN", "program": "dft", "energy_above_hull_meV_per_atom": 0, "band_gap_eV": 2.29, "band_gap_with_spin_orbit_eV": 2.29, "magnetic_order": "none"}, "notes_on_the_results": {"notes": ["The remaining notes are on the crystal's structure and ground state.", "Its volume ends 5% larger than in the measured structure from which it began, which is beyond the usual error."]}, "run_times": {"this_property": ["HSE06 single point with band energies (42 atoms, 8 k-points, bands at 4 k-points): 57 s on 32 vCPUs (AMD EPYC).", "HSE06 single point (42 atoms, 8 k-points): 38 s on 32 vCPUs (AMD EPYC).", "HSE06+SOC single point (42 atoms, 8 k-points): 4.3 min on 32 vCPUs (AMD EPYC).", "Together these used 3.2 vCPU-hours."]}}